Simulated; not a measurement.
{"formula": "Rb4OI2", "space_group": "I4/mmm", "property": "orbital make-up of the electronic states", "method": {"name": "r²SCAN+rVV10, with Löwdin's projections of the states", "program": "our DFT code", "known_error": "In our tests on 61 crystals, our DFT code and VASP agreed within 0.05 eV on a centre and 1 point on a share nine times in ten, but another choice of orbitals often changes a share by 10 to 60% of itself, and typically moves a centre by 0.1 eV, or by 0.3 for an early metal's d and 0.7 for a metal's p."}, "notes": ["Our DFT code projects the states on free atoms' orbitals, made orthogonal by Löwdin's method, and our own script averages over energy, so counts and shares are approximate.", "A shell's centre is the mean energy of the middle 80% of its filled states, over all its element's atoms, and its marks are the means around their 10% and 90% points. Its count includes its share of the bonds, so a formally empty shell has one too.", "What a shell has below the lowest energy that is counted, as in the 2s bands of N, O and F, is left out, so its count can be short.", "Energies are from the valence-band top, and states are counted down to −12 eV, or −17 for Rb 4p. A shell may have gaps between its marks, so its centre is a mean and needn't be a level. Weight in a distant band can pull a mark far out, and the centre too.", "The shares of the highest filled and the lowest empty state are means over any states that are degenerate with them. Those within 0.3 eV can differ, since a flatter band nearby can outweigh that state.", "These states are calculated without spin–orbit coupling, which would split I 5p and Rb 4p.", "The remaining notes are on the crystal's structure and ground state.", "The gap in r²SCAN+rVV10 is typically 20 to 30% too narrow, by our tests."], "caution": "Some of these results are doubtful; see the notes after them.", "values": {"filled_shells": {"Rb 4p": {"electrons_per_atom": 6.0, "centre_eV": -11.85, "lower_mark_eV": -12.3, "upper_mark_eV": -11.1}, "O 2p": {"electrons_per_atom": 5.4, "centre_eV": -0.54, "lower_mark_eV": -0.9, "upper_mark_eV": -0.1}, "I 5p": {"electrons_per_atom": 5.7, "centre_eV": -3.68, "lower_mark_eV": -3.9, "upper_mark_eV": -3.5}}, "shares_within_0.3_eV_of_the_valence_band_top_percent": {"O 2p": 92, "the rest": 8}, "shares_within_0.3_eV_of_the_conduction_band_bottom_percent": {"I 5p": 2, "O 2p": 1, "the rest": 97}, "shares_of_the_highest_filled_state_percent": {"O 2p": 94, "the rest": 6}, "shares_of_the_lowest_empty_state_percent": {"the rest": 100}}, "structure": {"cell": {"a": 5.489, "c": 18.059}, "sites": [["Rb", "4c", 0, 0.5, 0], ["Rb", "4e", 0, 0, 0.1486], ["O", "2a", 0, 0, 0], ["I", "4e", 0, 0, 0.3548]], "relaxed_in": "r²SCAN+rVV10", "starting_structure": "a calculated one from the Materials Project"}, "ground_state": {"method": "r²SCAN+rVV10", "program": "our DFT code", "energy_above_hull_meV_per_atom": 0, "magnetic_order": "none"}, "notes_on_the_results": {"notes": ["The highest energy at which Rb 4p holds most of the states is −10.92 eV, and the next band begins 6.80 eV above that.", "The rest of the states lies in shells that aren't named, such as most elements' outer s, or in no orbital, as between the atoms. At the conduction-band bottom it is so large that the named shells are a poor description. Most metals' empty p shells aren't projected on, so their neighbours' counts and shares take in part of that weight."]}, "run_times": {"this_property": ["Our DFT code, r²SCAN+rVV10 single point with density of states (7 atoms, 5×5×5 k-mesh, 11×11×11 k-mesh for the density of states): 14 s on 16 vCPUs (AMD EPYC)."]}}